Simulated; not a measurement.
{"formula": "Sr6CaHf(BO3)6", "space_group": "R-3", "property": "point defect", "of": {"defect": "Nb on Hf's site"}, "method": {"name": "HSE06 supercell at one k-point, with the atoms held where r²SCAN left them after a search in PBEsol, and corrected for its size", "program": "VASP 6.6.1, with our DFT code for the band gap and the permittivities, and pydefect 0.10.1 for the correction"}, "notes": ["Charges from +1 to −3 were calculated, in a supercell of 128 atoms whose images lie 12.3 Å apart. There, at one mean-value k-point, away from Γ, VASP relaxed 21 defect structures with PBEsol, and then, with r²SCAN, the best at each charge that the defect held. A relaxation stops, often at its first step in the second functional, once it is predicted to gain under 4 meV more in the first or 8 meV in the second, and that gain is counted. One that runs out of steps may have up to 50 meV left. The size correction (after Kumagai and Oba) uses a static permittivity of 11.5 to 11.7 by axis.", "Each charge's spin was chosen at a k-point that splits degenerate levels, and in PBEsol unless another came close there, so a higher one may be the true one. Only the nearest neighbours are listed, so longer bonds may be left out.", "The remaining notes are on the crystal's structure and ground state.", "The gap in r²SCAN is typically 20 to 30% too narrow, by our tests."], "caution": "Some of these results are doubtful; see the notes after them.", "values": {"host_band_gap_eV": 6.46, "stable_charges": null, "transition_levels": [{"charges": "+1/0", "above_valence_band_eV": 3.24, "below_conduction_band_eV": 3.22}, {"charges": "0/-1", "above_valence_band_eV": 4.25, "below_conduction_band_eV": 2.21}, {"charges": "-1/-2", "above_valence_band_eV": 5.17, "below_conduction_band_eV": 1.29}, {"charges": "-2/-3", "above_valence_band_eV": null, "below_conduction_band_eV": null}]}, "structure": {"cell": {"a": 12.291, "c": 9.325}, "sites": [["Sr", "18f", 0.0362, 0.4666, 0.3128], ["Ca", "3a", 0, 0, 0], ["Hf", "3b", 0, 0, 0.5], ["B", "18f", 0.0597, 0.1961, 0.2376], ["O", "18f", 0.0068, 0.2641, 0.1906], ["O", "18f", 0.0345, 0.8669, 0.1538], ["O", "18f", 0.0437, 0.1587, 0.3825]], "relaxed_in": "r²SCAN", "starting_structure": "a calculated one from the Materials Cloud three-dimensional crystals database, as copied in the data set Massive Atomic Diversity"}, "ground_state": {"method": "r²SCAN", "program": "our DFT code", "energy_above_hull_meV_per_atom": 0, "magnetic_order": "none"}, "notes_on_the_results": {"notes": ["VASP then ran HSE06 on five of the defect's structures and on the perfect cell, with the atoms held. Those are the states that were stable in r²SCAN or might become so, with any other spin that lay lowest in PBEsol but that neither of the two could hold, and the hybrid hasn't tested any other charge. The valence-band top is the perfect cell's highest level, moved by r²SCAN's step from its k-point to the true top, and the gap of 6.5 eV is HSE06's by our DFT code. These values leave out spin–orbit coupling, which narrows the ground state's gap by 0.03 eV.", "The study in r²SCAN has these doubts. At a charge of −3, but for the move of the conduction-band bottom to HSE06's, electrons are bound hardly more deeply than in the perfect crystal, if at all, and may lie on the host. So that charge isn't counted. Whether a charge more negative than −2 is stable isn't known, since that turns on an energy that this method can't give. The hybrid ran only on its structures, so a level beside a charge of −3 isn't settled here either.", "As the Fermi level rises through the gap, the defect's charge seems to go from +1 to 0, then −1, then −2, then −3. (+1/0) lies 3.24 eV above the valence-band top and 3.22 eV below the conduction-band bottom. (0/−1) lies 4.25 eV above the valence-band top and 2.21 eV below the conduction-band bottom. (−1/−2) lies 5.17 eV above the valence-band top and 1.29 eV below the conduction-band bottom. (−2/−3) isn't settled, and came out 6.24 eV above the valence-band top and 0.23 eV below the conduction-band bottom.", "Counting from the valence-band top, the study from r²SCAN's energies, in the same gap, has (+1/0) at 3.43 eV; (0/−1) at 4.33 eV; (−1/−2) at 5.12 eV; (−2/−3) at 6.24 eV. Not all of that study's levels are settled.", "At a charge of +1, it has 6 O at 1.99 Å, where Hf had 6 O at 2.06 Å. At a charge of 0, with one unpaired electron and 95% of the atoms' spin on one Nb, it has 6 O at 2.07 Å, where Hf had 6 O at 2.06 Å. At a charge of −1, with two unpaired electrons and 95% of the atoms' spin on one Nb, it has 6 O at 2.12 to 2.21 Å, where Hf had 6 O at 2.06 Å. At a charge of −2, with three unpaired electrons and 95% of the atoms' spin on one Nb, it has 6 O at 2.26 Å, where Hf had 6 O at 2.06 Å. At a charge of −3, with two unpaired electrons and 74% of the atoms' spin on one Nb, it has 6 O at 2.26 Å, where Hf had 6 O at 2.06 Å.", "Where Nb has a partly filled d or f shell, its levels are less sure, since its structures and spins come from semilocal functionals, and a hybrid too can misplace such a shell. That near the conduction-band bottom, and at so high a charge, (−2/−3) may not lie in the gap at all, given the error of the correction for the cell's size.", "HSE06 often makes so wide a gap too narrow, by a few tenths of an eV or, in the widest, by over 2 eV, so levels may lie further from one edge or both than is given, and one just inside the true gap may be missed."], "on_the_method": {"known_error": "Twenty donors' levels were 0.13 eV from measured ones on average, but the eight deeper than 0.1 eV were 0.3 off and the worst 1.2."}}, "run_times": {"this_property": ["Our DFT code, HSE06 single point with band energies (32 atoms, 3×3×3 k-mesh, bands at 1 k-point): 1.8 min on 16 vCPUs (AMD EPYC).", "Our DFT code, r²SCAN single point with band energies (32 atoms, 54 k-points, bands at 4 k-points): 8 s on 16 vCPUs (AMD EPYC).", "Our DFT code, r²SCAN DFPT Γ-point phonons, permittivity and Born charges with their ground state (32 atoms, 3×3×3 k-mesh, further k-points of its own for the field's response): 65 s on 16 vCPUs (AMD EPYC).", "pydefect, finite-size charge corrections, 27 runs: 2 to 4 s each on 4 vCPUs, summing to 65 s.", "Its runs, timed or not, include those on the perfect crystal, and the semilocal search for the defect's structures."]}}